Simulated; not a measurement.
{"formula": "BaRhPt", "space_group": "Imma", "property": "optical response and colour of a metal", "method": {"name": "r²SCAN", "program": "dft", "known_error": "In our tests on 21 metals, its reflectance near 633 nm missed the measured one by 4 percentage points in the median, but by 19 to 28 in copper, TiN and AuAl₂, and in an earlier test by 38 in VN."}, "notes": ["The spectrum is that of independent particles, without local fields or spin–orbit coupling. The free electrons' damping isn't calculated, but taken as 0.1 eV. The transitions between bands are smeared by 0.1 eV, and their lifetimes, which would smooth peaks and dips, are left out.", "A reflectance is a flat surface's at normal incidence, and the colour is that of its mirror reflection in daylight. They and ε are means over polarisations. The film is free-standing and has that mean ε, and the sunlight is AM1.5G. The sphere is far smaller than the wavelength, and a value for a range is a mean over photon energy.", "The lowest plasmon is taken as the first energy at which ε₁ rises through zero with an ε₂ under 2, or under 5 if that zero is sharp."], "values": {"unscreened_plasma_energy_of_free_electrons_eV": 3.97, "least_unscreened_plasma_energy_over_polarisations_eV": 3.82, "polarisation_of_plasmon_and_onset": "along b", "lowest_plasmon_eV": null, "interband_onset_eV": null, "reflectance_percent": {"450 nm": 45, "550 nm": 53, "633 nm": 59, "650 nm": 60}, "permittivity_at_633_nm": {"ε1": -5.2, "ε2": 21}, "interband_ε2": {"0.5 eV": 35, "0.75 eV": 41, "1 eV": 33, "1.25 eV": 28, "1.5 eV": 25, "2 eV": 19, "3 eV": 11, "5 eV": 7.1}, "plasmonic_quality_−ε1/ε2_at_633_nm": 0.25, "colour_CIELAB": {"L*": 78, "a*": 1, "b*": 9, "C*": 9}, "sunlight_absorbed_by_an_opaque_piece_percent": 43, "daylight_through_a_10_nm_film_percent": 28, "width_of_hyperbolic_range_eV": 0.0, "absorption_of_a_small_sphere_in_water_um2_per_um3": {"400 to 700 nm": 19, "700 to 1350 nm": 5.1}, "mean_interband_ε2_from_800_to_2500_nm": 33}, "structure": {"cell": {"a": 5.556, "b": 5.613, "c": 7.935}, "sites": [["Ba", "4e", 0, 0.25, 0.626], ["Rh", "4a", 0, 0, 0], ["Pt", "4c", 0.25, 0.25, 0.25]], "relaxed_in": "r²SCAN", "starting_structure": "a calculated one from the Alexandria database"}, "ground_state": {"method": "r²SCAN", "program": "dft", "energy_above_hull_meV_per_atom": 32, "magnetic_order": "none"}, "notes_on_the_results": {"notes": ["The free electrons' plasma energy is 3.97 eV (3.8 along a, 4.2 along b and 3.8 along c). The plasmon is given for light polarised along b, where the crystal conducts best. That polarisation's ε₁ first rises through zero at 2.80 eV, but with an ε₂ of 9.3 that is too damped to count as a plasmon. That polarisation has no plasmon up to 24 eV.", "For light polarised along b, the ε₂ of the transitions between bands is already over 1 at 0.3 eV, the lowest energy that is looked at, so no onset is given.", "At 633 nm, depending on the polarisation, it reflects 60% along a, 56% along b and 62% along c, a contrast of 6 points.", "The absorption of a small sphere of it in water has no strong, clear peak between 0.5 and 5 eV, but rises to 70 μm² per μm³ by 5 eV. The sphere's plasmon needs ε₁ near −3.5 and a small ε₂.", "From 1.06 eV to 1.81 eV, ε₁ is negative for one polarisation and positive for another, and that is the widest of several such stretches. But to count as hyperbolic it has to be larger in size than ε₂ in both, and no such range is 0.05 eV wide. Within that stretch it comes nearest at 1.56 eV, where ε is 5.1 + 27i along a, −4.7 + 24i along b and 3.8 + 25i along c."]}, "run_times": {"this_property": ["r²SCAN single point with independent-particle optics (6 atoms, 8×8×8 k-mesh, 112 bands, k·p interpolation between the k-points): 99 s on 4 vCPUs (Intel Xeon)."]}}